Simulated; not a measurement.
{"formula": "Nb3MoSeS7", "space_group": "R3m", "property": "plasma frequency and Fermi velocity", "method": {"name": "r²SCAN+rVV10", "program": "The DFT code and BoltzTraP2 26.3.1", "known_error": "In our tests on 28 metals, its plasma frequencies missed the measured ones by 13% in the median and were mostly too high, most of all in the magnets Fe and FeSn, at 1.7 and 2.6 times the measured."}, "notes": ["BoltzTraP2 interpolated the bands from 256 irreducible k-points. The sums over the Fermi surface are at 300 K, without spin–orbit coupling. The plasma frequency is Drude's, unscreened. All electrons are taken to have one mean free path λ, which isn't calculated. Correlations that make electrons heavier are left out.", "These are the figures of the magnetic order that is given, and can change much with that order.", "The remaining notes are on the crystal's structure and ground state.", "r²SCAN+rVV10 can give a metal moments that are too large, or that the real one lacks, and can choose the wrong order."], "caution": "The crystal's structure or ground state is in some doubt; see the notes after the results.", "values": {"plasma_frequency_eV": 1.55, "rms_fermi_velocity_1e5_m_per_s": 1.84, "resistivity_times_mean_free_path_1e-16_ohm_m2": 48.7, "lowest_plasma_frequency_eV": 0.48, "highest_plasma_frequency_eV": 1.87, "resistivity_times_mean_free_path_along_best_axis_1e-16_ohm_m2": 33.4, "resistivity_times_mean_free_path_along_worst_axis_1e-16_ohm_m2": 598, "spin_polarisation_of_current_percent": 18}, "structure": {"cell": {"a": 3.319, "c": 73.738}, "sites": [["Nb", "3a", 0, 0, 0], ["Nb", "3a", 0, 0, 0.2501], ["Nb", "3a", 0, 0, 0.5003], ["Mo", "3a", 0, 0, 0.7484], ["Se", "3a", 0, 0, 0.1044], ["S", "3a", 0, 0, 0.0616], ["S", "3a", 0, 0, 0.3121], ["S", "3a", 0, 0, 0.3546], ["S", "3a", 0, 0, 0.5622], ["S", "3a", 0, 0, 0.6047], ["S", "3a", 0, 0, 0.8124], ["S", "3a", 0, 0, 0.8548]], "relaxed_in": "r²SCAN+rVV10", "starting_structure": "a calculated one, made by putting other elements into a structure from the Materials Project or the Crystallography Open Database and relaxing it with the learned potential PET-OMat"}, "ground_state": {"method": "r²SCAN+rVV10", "program": "dft", "energy_above_hull_meV_per_atom": 15, "magnetic_order": "ferromagnetic", "kind_of_order_is_decided_in_this_method": false}, "notes_on_the_results": {"notes": ["The plasma frequency is 1.87 eV in the ab plane and 0.48 along c, with a root mean square of 1.55.", "The resistivity times λ is 33.4 × 10⁻¹⁶ Ω m² in the ab plane and 598 along c, with a harmonic mean of 48.7.", "The mean plasma frequency is 1.19 eV for the majority spin and 0.99 eV for the minority spin, which add in squares. In these sums the two spins have 0.05 and 0.48 states per eV and atom, with root-mean-square velocities of 4.55 and 1.24 × 10⁵ m/s. With one relaxation time, the current's spin polarisation is 18%, in favour of the majority spin.", "The remaining notes are on the crystal's structure and ground state.", "The crystal's relaxation moved far from the starting structure.", "The magnetic order is undecided, since the lowest states are too close to rank with confidence."]}, "run_times": {"this_property": ["r²SCAN+rVV10 single point with band energies, 5 runs (12 atoms, 512 k-points, spin-polarised): from 25 s (bands at 44 k-points) to 67 s (bands at 320 k-points) on 16 vCPUs (AMD EPYC), summing to 3.8 min.", "BoltzTraP2, band interpolation and Boltzmann transport, 3 runs (12 atoms, 9 bands): from 4 s (44 irreducible k-points) to 5 s (256 irreducible k-points) on 4 vCPUs (AMD EPYC), summing to 13 s.", "Together these used 62 vCPU-minutes."]}}